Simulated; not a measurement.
{"formula": "Cu2MoSe4", "space_group": "I-42m", "property": "refractive index and optical absorption", "method": {"name": "r²SCAN+rVV10 by independent particles, moved to HSE06's gap, without excitons, local fields, phonons or spin–orbit coupling", "program": "dft", "known_error": "In our tests on 54 crystals with direct gaps over 1.2 eV, it missed the refractive index measured below the gap by 3% on average, while Abbe numbers were about a quarter too high, and absorption near the edge was often only half the measured."}, "notes": ["Local fields would lower the index and the absorption most for light polarised perpendicular to its layers. In our tests on four layered semiconductors, that index less the one within the layers was 0.2 to 0.6 too high, so a large birefringence may be half the real one, and a small one many times too small or of the wrong sign.", "The onsets share the error of HSE06's gap. In our tests on nine compounds of Cu with an early transition metal, HSE06 was usually too wide, by 0.3 eV on average, and in two such oxides of Ag it was within 0.25.", "Coordinates of k are in the reciprocal axes of the conventional cell.", "The remaining notes are on the crystal's structure and ground state.", "r²SCAN+rVV10 puts Cu's and Ag's filled d levels too high, so such a compound's gap is typically 0.6 to 1.1 eV too narrow, and can close."], "values": {"refractive_index_at_long_wavelengths": 3.03, "electronic_permittivity": 9.15, "refractive_index_at_589_nm": 4.21, "refractive_index_at_589_nm_by_polarisation": {"across c": 4.26, "along c": 4.11}, "birefringence_at_long_wavelengths": 0.231, "birefringence_at_589_nm": 0.149, "abbe_number": null, "onset_of_direct_absorption_at_1_per_μm_eV": 1.82, "onset_above_band_gap_eV": 0.29, "onset_of_direct_absorption_at_10_per_μm_eV": 2.14, "direct_absorption_at_589_nm_per_μm": 4.6, "efficiency_of_an_ideal_solar_cell_0.5_μm_thick_by_direct_absorption_percent": 21.1}, "structure": {"cell": {"a": 5.502, "c": 10.731}, "sites": [["Cu", "4c", 0, 0.5, 0], ["Mo", "2a", 0, 0, 0], ["Se", "8i", 0.2442, 0.2442, 0.1309]], "relaxed_in": "r²SCAN+rVV10", "starting_structure": "a calculated one, made by putting other elements into a structure from the Materials Project or the Crystallography Open Database and relaxing it with the learned potential PET-OMat"}, "ground_state": {"method": "r²SCAN+rVV10", "program": "dft", "energy_above_hull_meV_per_atom": 37, "magnetic_order": "none"}, "notes_on_the_results": {"notes": ["Every transition is moved up by 0.54 eV, which makes the least direct gap 1.79 eV, as in HSE06. The band gap in HSE06 is 1.53 eV, and without phonons nothing is absorbed between the two.", "The transition across r²SCAN+rVV10's least direct gap, at the zone-boundary point k = (0.5, 0.5, 0), is weak: its Kane energy 2|p|²/m is 0.38 eV, as a mean over polarisations (0.57 across c and 0.00 along c). No transition at that point up to 3.0 eV higher has a mean Kane energy of 1 eV.", "Some polarisation reaches 1 per μm at 1.80 eV, and at 2.08 eV all of them do, a spread of 0.28 eV. By axis, it is first reached at 1.80 eV across c and 2.08 eV along c.", "Up to 9 eV, the mean ε₂, smoothed, has 6 peaks, of which the lowest in energy and the most prominent are 11 at 2.4 eV, 11 at 3.0 eV, 6.5 at 6.0 eV and 5.5 at 7.5 eV.", "Light of 589 nm lies above the direct gap, so the index there is the real part of a complex one, which we haven't tested and which can change fast with the wavelength. The mean index doesn't rise from 656 nm to 486, where it is 3.71 and 3.22, so it has no Abbe number.", "Sunlight (AM1.5G) offers 27.9 mA/cm² above the band gap of 1.53 eV, of which a film 500 nm thick on a mirror, with no reflection at its front, absorbs 18.8 by direct transitions. With only the radiative loss of a perfect absorber with that gap, a film's efficiency would be 21.1%."]}, "run_times": {"this_property": ["HSE06 single point with band energies (7 atoms, 5×5×5 k-mesh, bands at 6 k-points): 55 s on 16 vCPUs (Intel Xeon).", "r²SCAN+rVV10 single point with independent-particle optics, 2 runs (7 atoms, 5×5×5 k-mesh): 30 s (1 k-point for the optics, 16 empty bands) and 2.2 min (36 empty bands) on 4 vCPUs (AMD EPYC).", "Together these used 26 vCPU-minutes."]}}